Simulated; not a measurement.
{"formula": "TlCo2O4", "space_group": "P2/m", "property": "relaxed structure and formation energy", "method": {"name": "r²SCAN+U (U = 2.3 eV on Co)", "program": "our DFT code", "known_error": "On oxides and halides with a U in our tests, it missed measured formation enthalpies by 0.03 eV per atom and volumes by 1% on average. Its competing phases and elements may have used any of our builds. Put on one zero, their energies agreed within 0.13 meV per atom in nine of ten, but about one magnetic run in fifty ended in another state."}, "notes": ["A learned potential took the relaxation's first steps, and DFT finished it. No distortion of lower symmetry was looked for, except any that an order of spins or orbitals brings, so the crystal may be unstable against one.", "The values with spin–orbit coupling rest on a further run, with no atom moved and the spins started along c. All the others leave it out. In our tests on six compounds, our DFT code and VASP differed by 0.01 eV per atom on average in the coupling's effect on the formation energy.", "The hull is built from a list of measured and predicted phases of these elements, in the same method. Most of those were relaxed by a learned potential and then loosely by DFT, which in a few left the potential's cell as it was.", "The energies of the metals with a U, and of O₂, F₂ and Cl₂, each have a shift that is fitted to measured formation enthalpies.", "A label such as Co1 counts that element's sites, in the structure's order.", "The formation energy is relative to hcp Tl, Co's fitted energy and O₂'s fitted energy.", "Our list of phases has no other structure of this formula, so none was compared.", "Its gap is called direct or indirect in the zone of the magnetic cell, which is twice as large as the crystal's primitive cell and folds its bands.", "In our tests on oxides, the gap in r²SCAN with a U missed measured ones by 0.5 eV on average, and was about as often too wide as too narrow.", "r²SCAN+U can choose the wrong magnetic order, or give one to a crystal that really has none."], "caution": "Some of these results are doubtful; see the notes after them.", "structure": {"cell": {"a": 4.828, "b": 2.892, "c": 6.655, "beta": 103.05}, "sites": [["Tl", "1a", 0, 0, 0], ["Co", "1f", 0, 0.5, 0.5], ["Co", "1g", 0.5, 0, 0.5], ["O", "2m", 0.2062, 0, 0.6479], ["O", "2n", 0.2841, 0.5, 0.3532]], "relaxed_in": "r²SCAN+U (U = 2.3 eV on Co)", "before_relaxation": {"source": "a calculated one, made by putting other elements into a structure from the Materials Project or the Crystallography Open Database and relaxing it with the learned potential PET-OMat", "space_group": "P2/m", "cell": {"a": 4.888, "b": 2.908, "c": 6.497, "beta": 102.06}, "sites": [["Tl", "1a", 0, 0, 0], ["Co", "1f", 0, 0.5, 0.5], ["Co", "1g", 0.5, 0, 0.5], ["O", "2m", 0.2033, 0, 0.6518], ["O", "2n", 0.2904, 0.5, 0.3484]]}}, "values": {"formation_energy_eV_per_atom": -0.995, "energy_above_hull_meV_per_atom": 163, "band_gap_eV": 0.81, "gap_is_direct": false, "least_direct_gap_eV": 0.97, "density_g_per_cm3": 7.09, "volume_Å3_per_atom": 12.93, "magnetic_order": "antiferromagnetic", "kind_of_order_is_decided_in_this_method": true, "net_moment_μB_per_formula_unit": 0.0, "formation_energy_with_spin_orbit_eV_per_atom": -0.975, "band_gap_with_spin_orbit_eV": 0.72, "dimensions_of_bonding": 3, "is_polar": false, "nearest_neighbours_Å": {"Co–O": 1.86, "Tl–O": 2.75}, "neighbours": {"Tl": "6 O (2 at 2.75 and 4 at 2.84 Å) and 2 Tl at 2.89 Å", "Co1": "6 O (2 at 1.86 and 4 at 1.90 Å) [CoO₆ octahedron, angles 81 to 99°]", "Co2": "6 O (2 at 1.90 and 4 at 1.92 Å) [CoO₆ octahedron, angles 82 to 98°]", "O1": "3 Co at 1.90 Å and 1 Tl at 2.75 Å", "O2": "3 Co (1 at 1.86 and 2 at 1.92 Å) and 2 Tl at 2.84 Å"}, "shortest_distances_of_other_pairs_Å": {"Co–Co": 2.81, "Tl–Co": 3.63}, "lowest_mixture_of_other_formulas": [{"formula": "Co3O4", "space_group": "Fd-3m", "share_of_atoms": 0.667, "formation_energy_eV_per_atom": -1.309, "structure_is_from": "the Materials Project"}, {"formula": "Tl2O3", "space_group": "Ia-3", "share_of_atoms": 0.278, "formation_energy_eV_per_atom": -0.872, "structure_is_from": "the Materials Project"}, {"formula": "Tl4O3", "space_group": "P2_1/m", "share_of_atoms": 0.056, "formation_energy_eV_per_atom": -0.791, "structure_is_from": "the Materials Project"}], "energy_above_that_mixture_meV_per_atom": 163}, "notes_on_the_results": {"notes": ["Through its 6 O, Tl shares edges with 2 Tl and 6 Co, and corners with 6 Co. Through its 6 O, Co1 shares edges with 4 Tl and 6 Co. Through its 6 O, Co2 shares edges with 2 Tl and 6 Co, and corners with 6 Tl.", "Occupations of the d shells' natural orbitals, out of 1 for each spin, with U = 2.3 eV on Co: Co1, majority 1.00 × 2, 0.99, 0.55 × 2 and minority 0.99 × 2, 0.42, 0.40, 0.20; Co2, 0.99 × 2, 0.98, 0.34, 0.33 in both spins.", "The electrons with a U may settle in several states, and this is the lowest that a search found in this cell."]}, "run_times": {"relaxation_and_ground_state": ["Our DFT code, r²SCAN+U single point, 4 runs (7 atoms, spin-polarised): from 5 s (96 k-points) to 16 s (480 k-points) on 4 vCPUs, summing to 50 s.", "Our DFT code, r²SCAN+U search for the lowest filling of the orbitals, 3 runs (spin-polarised, light settings): from 48 s to 4.8 min (both of those: 7 atoms, 30 k-points) on 4 vCPUs, summing to 6.4 min.", "Our DFT code, r²SCAN+U relaxation (7 atoms, 200 k-points, spin-polarised, 7 steps): 18 s on 4 vCPUs (AMD EPYC 9R45).", "Our DFT code, r²SCAN+U relaxation (7 atoms, 440 k-points, spin-polarised, 5 steps): 12 s on 16 vCPUs (AMD EPYC).", "Our DFT code, r²SCAN+U single point, 21 runs (light settings): from 13 s (7 atoms, 200 k-points) to 55 s (14 atoms, 108 k-points, spin-polarised) on 4 vCPUs (Intel Xeon), summing to 12 min.", "Our DFT code, r²SCAN+U single point, 5 runs (spin-polarised, light settings): from 9 s (14 atoms, 120 k-points) to 26 s (28 atoms, 56 k-points) on 16 vCPUs (Intel Xeon), summing to 74 s.", "Our DFT code, r²SCAN+U relaxation, 2 runs (14 atoms, spin-polarised): 23 s (100 k-points, 5 steps) and 24 s (240 k-points, 4 steps) on 16 vCPUs (Intel Xeon).", "Our DFT code, r²SCAN+U single point with band energies, 2 runs (14 atoms, 240 k-points, spin-polarised): 30 s (bands at 10 k-points) and 43 s (bands at 188 k-points) on 16 vCPUs (Intel Xeon).", "Our DFT code, r²SCAN+U single point with band energies (14 atoms, 75 k-points, bands at 11 k-points, spin-polarised): 51 s on 4 vCPUs (Intel Xeon).", "Our DFT code, r²SCAN+U+SOC single point with band energies (14 atoms, 75 k-points, bands at 11 k-points): 41 s on 16 vCPUs (Intel Xeon).", "Together these used 2.4 vCPU-hours."]}}